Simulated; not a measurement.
{"formula": "GdPtGe2", "space_group": "Immm", "property": "orbital make-up of the electronic states", "method": {"name": "r²SCAN, with Löwdin's projections of the states", "program": "our DFT code", "known_error": "In our tests on 61 crystals, our DFT code and VASP agreed within 0.05 eV on a centre and 1 point on a share nine times in ten, but another choice of orbitals often changes a share by 10 to 60% of itself, and typically moves a centre by 0.1 eV, or by 0.3 for an early metal's d and 0.7 for a metal's p."}, "notes": ["Our DFT code projects the states on free atoms' orbitals, made orthogonal by Löwdin's method, and our own script averages over energy, so counts and shares are approximate.", "A shell's centre is the mean energy of the middle 80% of its filled states, over all its element's atoms, and its marks are the means around their 10% and 90% points. Its count includes its share of the bonds, so a formally empty shell has one too.", "r²SCAN puts Gd's filled 4f states about 3 eV too high, and its empty ones too low.", "Energies are from the Fermi level, and states are counted down to −12 eV, or −17 for Gd 5d, Ge 4s and Ge 4p. A shell may have gaps between its marks, so its centre is a mean and needn't be a level. Weight in a distant band can pull a mark far out, and the centre too.", "Densities of states are of both spins, and are converged to about 5%, except beside narrow peaks and in dips. Those at the Fermi level are averaged over about 0.1 eV, so beside a steep edge they take in its tail.", "The rest of the states lies in shells that aren't named, such as most elements' outer s, or in no orbital, as between the atoms. Most metals' empty p shells aren't projected on, so their neighbours' counts and shares take in part of that weight.", "The d shell of Gd is wide enough to take in part of the neighbours' states, so its weight in the filled states and at the Fermi level can be too high.", "These states are calculated without spin–orbit coupling, which would split Gd 4f and Pt 5d.", "The remaining notes are on the crystal's structure and ground state.", "r²SCAN can choose the wrong magnetic order in a metal."], "caution": "The crystal's structure or ground state is in some doubt; see the notes after the results.", "values": {"filled_shells": {"Gd 5d": {"electrons_per_atom": 2.2, "centre_eV": -3.08, "lower_mark_eV": -8.9, "upper_mark_eV": -0.6}, "Gd 4f": {"electrons_per_atom": 7.1, "centre_eV": -5.63, "lower_mark_eV": -5.9, "upper_mark_eV": -5.3}, "Pt 5d": {"electrons_per_atom": 8.9, "centre_eV": -4.33, "lower_mark_eV": -6.1, "upper_mark_eV": -2.4}, "Ge 4s": {"electrons_per_atom": 1.4, "centre_eV": -9.15, "lower_mark_eV": -11.3, "upper_mark_eV": -3.3}, "Ge 4p": {"electrons_per_atom": 2.8, "centre_eV": -3.64, "lower_mark_eV": -7.4, "upper_mark_eV": -1.0}}, "states_at_the_fermi_level_per_eV_per_atom": 0.27, "mean_states_per_eV_per_atom_in_ranges_from_the_fermi_level": {"−1.5 to 0 eV": 0.4, "−0.3 to 0 eV": 0.28, "0 to 0.3 eV": 0.29, "0 to 1.5 eV": 0.89}, "shares_at_the_fermi_level_percent": {"Ge 4p": 35, "Gd 5d": 34, "Pt 5d": 13, "Ge 4s": 5, "Gd 4f": 4, "the rest": 8}, "states_at_the_fermi_level_per_eV_per_atom_of_its_element": {"Gd 5d": 0.37, "Gd 4f": 0.047, "Pt 5d": 0.14, "Ge 4s": 0.027, "Ge 4p": 0.19}}, "structure": {"cell": {"a": 4.356, "b": 8.728, "c": 16.454}, "sites": [["Gd", "4g", 0, 0.2392, 0], ["Gd", "4i", 0, 0, 0.2016], ["Pt", "8l", 0, 0.247, 0.3514], ["Ge", "4i", 0, 0, 0.4271], ["Ge", "4j", 0.5, 0, 0.074], ["Ge", "8l", 0, 0.3494, 0.2006]], "relaxed_in": "r²SCAN", "starting_structure": "a calculated one from the Open Quantum Materials Database"}, "ground_state": {"method": "r²SCAN", "program": "our DFT code", "energy_above_hull_meV_per_atom": 0, "magnetic_order": "antiferromagnetic", "kind_of_order_is_decided_in_this_method": false}, "notes_on_the_results": {"notes": ["Within 1.5 eV of the Fermi level the density of states, per eV and atom and averaged over about 0.1 eV, is highest (3.75) at +1.25 eV. It stays above half of that from +1.12 to +1.38 eV. Within 1.5 eV of the Fermi level it is lowest (0.26) at +0.50 eV.", "The remaining notes are on the crystal's structure and ground state.", "The magnetic order is undecided, since the lowest states are too close to rank with confidence."]}, "run_times": {"this_property": ["Our DFT code, r²SCAN single point with density of states (32 atoms, 96 k-points, 480-point k-mesh for the density of states, spin-polarised): 8.0 min on 16 vCPUs (AMD EPYC)."]}}